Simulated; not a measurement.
{"formula": "Fr2TlFeF6", "space_group": "Fm-3m", "property": "band gap", "method": {"name": "HSE06, without phonons or spin–orbit coupling, but for the values that name the coupling", "program": "dft", "known_error": "In our tests on 44 magnetic insulators of 3d metals, HSE06 missed the measured gap, mostly an edge of absorption, by 0.7 eV on average, and was usually too wide."}, "notes": ["Whether the gap is direct is judged in the zone of the magnetic cell, which is twice as large as the crystal's primitive cell and folds its bands.", "Excitations within a partly filled d shell can absorb light far below this gap.", "That is with the moments along c, and is only an estimate, since a magnet's band edges may be other states in the two methods.", "The remaining notes are on the crystal's structure and ground state.", "Nearly all the compounds of Fr from which the hull is built are copies of like elements' compounds, so a missing competing phase is likelier than usual.", "r²SCAN+U can choose the wrong magnetic order, or give one to a crystal that really has none."], "structure": {"cell": {"a": 9.305}, "sites": [["Fr", "8c", 0.25, 0.25, 0.25], ["Tl", "4a", 0, 0, 0], ["Fe", "4b", 0.5, 0.5, 0.5], ["F", "24e", 0.2903, 0, 0]], "relaxed_in": "r²SCAN+U (U = 2.5 eV on Fe)", "starting_structure": "a guess, made by putting other elements into another crystal's structure, with its cell estimated from like compounds, by learned potentials and a fit to DFT's volumes"}, "values": {"band_gap_eV": 4.1, "gap_type": "direct", "least_direct_gap_eV": 4.1, "band_gap_with_spin_orbit_eV": 4.07, "sizes_of_the_largest_moments_within_atomic_spheres_μB": {"Fe": 4.12}}, "ground_state": {"method": "r²SCAN+U", "program": "dft", "energy_above_hull_meV_per_atom": 0, "band_gap_eV": 3.13, "band_gap_with_spin_orbit_eV": 3.09, "magnetic_order": "antiferromagnetic"}, "notes_on_the_results": {"notes": ["The gap with spin–orbit coupling is HSE06's, less the 0.03 eV that the coupling takes from the gap in r²SCAN+U on this structure."]}, "run_times": {"this_property": ["HSE06 single point with band energies (20 atoms, 16 k-points, bands at 1 k-point, spin-polarised): 24 s on 32 vCPUs (AMD EPYC)."]}}